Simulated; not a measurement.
{"formula": "SrVO2(PO4)", "space_group": "P2_1/c", "property": "shifts of the vibrations at Γ with pressure", "method": {"name": "harmonic modes at Γ, from force constants by perturbation theory in r²SCAN, in cells with 2% less and more volume, with the shape and atoms relaxed", "program": "The DFT code, with our own scripts for the modes and their slopes", "known_error": "In our tests on 14 insulators without moments, half of 62 measured slopes, all under 10 cm⁻¹ per GPa, were met within 0.4, and nine in ten within 1.1."}, "notes": ["A Grüneisen parameter is −d ln ν/d ln V, and a slope is that times the frequency over the bulk modulus, both at zero pressure and 0 K.", "In our tests, two codes' Grüneisen parameters differed by up to 0.15 for lines above 170 cm⁻¹, and mostly by up to 0.4 for those from 90 to 150, and none under 90 was compared. For a line near 90 cm⁻¹ that pressure softens fast, they were −5.9 and −4.4.", "Polar modes are taken at their transverse frequencies.", "The cell's angles change too, so the axes' changes needn't add up to the volume's.", "The remaining notes are on the crystal's structure and ground state.", "In our tests on thirteen oxides of pentavalent V, the gap in r²SCAN was from 13% narrower than the measured one to 30% wider, and more often wider."], "structure": {"cell": {"a": 5.492, "b": 9.799, "c": 8.493, "beta": 91.08}, "sites": [["Sr", "4e", 0.1468, 0.1875, 0.425], ["V", "4e", 0.338, 0.59, 0.4116], ["P", "4e", 0.3362, 0.608, 0.7851], ["O", "4e", 0.0819, 0.6349, 0.3293], ["O", "4e", 0.1185, 0.5781, 0.8851], ["O", "4e", 0.257, 0.6617, 0.6182], ["O", "4e", 0.3106, 0.0735, 0.9672], ["O", "4e", 0.4739, 0.0311, 0.2702], ["O", "4e", 0.4924, 0.2169, 0.6411]], "relaxed_in": "r²SCAN", "starting_structure": "a measured one from the Crystallography Open Database"}, "values": {"highest_mode_slope_cm-1_per_GPa": 7.1, "highest_mode_gruneisen_parameter": 0.49, "least_gruneisen_parameter_of_modes_from_50_cm-1": -2.2, "modes": [{"frequency_cm-1": 61, "symmetry": "Au", "allowed_in": "infrared", "gruneisen_parameter": 1.6, "slope_cm-1_per_GPa": 1.2, "kinetic_energy_and_motion": "Sr 47%, O 34%"}, {"frequency_cm-1": 62, "symmetry": "Ag", "allowed_in": "Raman", "gruneisen_parameter": 0.9, "slope_cm-1_per_GPa": 0.7, "kinetic_energy_and_motion": "Sr 52%, O 33%"}, {"frequency_cm-1": 79, "symmetry": "Bg", "allowed_in": "Raman", "gruneisen_parameter": -2.2, "slope_cm-1_per_GPa": -2.2, "kinetic_energy_and_motion": "O 71%"}, {"frequency_cm-1": 91, "symmetry": "Bu", "allowed_in": "infrared", "gruneisen_parameter": 2.1, "slope_cm-1_per_GPa": 2.5, "kinetic_energy_and_motion": "Sr 75%, O 15%"}, {"frequency_cm-1": 98, "symmetry": "Ag", "allowed_in": "Raman", "gruneisen_parameter": 1.9, "slope_cm-1_per_GPa": 2.4, "kinetic_energy_and_motion": "Sr 87%"}, {"frequency_cm-1": 104, "symmetry": "Au", "allowed_in": "infrared", "gruneisen_parameter": 2.6, "slope_cm-1_per_GPa": 3.5, "kinetic_energy_and_motion": "Sr 71%, O 19%"}, {"frequency_cm-1": 113, "symmetry": "Bg", "allowed_in": "Raman", "gruneisen_parameter": 1.8, "slope_cm-1_per_GPa": 2.5, "kinetic_energy_and_motion": "Sr 85%"}, {"frequency_cm-1": 115, "symmetry": "Bg", "allowed_in": "Raman", "gruneisen_parameter": 1.4, "slope_cm-1_per_GPa": 2.0, "kinetic_energy_and_motion": "Sr 51%, O 36%"}, {"frequency_cm-1": 122, "symmetry": "Ag", "allowed_in": "Raman", "gruneisen_parameter": 1.3, "slope_cm-1_per_GPa": 2.1, "kinetic_energy_and_motion": "Sr 42%, O 39%"}, {"frequency_cm-1": 122, "symmetry": "Au", "allowed_in": "infrared", "gruneisen_parameter": 1.4, "slope_cm-1_per_GPa": 2.1, "kinetic_energy_and_motion": "O 51%, V 26%, Sr 18%"}, {"frequency_cm-1": 125, "symmetry": "Bu", "allowed_in": "infrared", "gruneisen_parameter": 1.9, "slope_cm-1_per_GPa": 2.9, "kinetic_energy_and_motion": "Sr 64%, O 25%"}, {"frequency_cm-1": 133, "symmetry": "Bg", "allowed_in": "Raman", "gruneisen_parameter": 0.8, "slope_cm-1_per_GPa": 1.3, "kinetic_energy_and_motion": "Sr 71%, O 20%"}, {"frequency_cm-1": 139, "symmetry": "Bu", "allowed_in": "infrared", "gruneisen_parameter": 0.2, "slope_cm-1_per_GPa": 0.4, "kinetic_energy_and_motion": "O 86%"}, {"frequency_cm-1": 141, "symmetry": "Ag", "allowed_in": "Raman", "gruneisen_parameter": 2.2, "slope_cm-1_per_GPa": 3.8, "kinetic_energy_and_motion": "Sr 52%, O 26%"}, {"frequency_cm-1": 144, "symmetry": "Au", "allowed_in": "infrared", "gruneisen_parameter": -0.1, "slope_cm-1_per_GPa": -0.2, "kinetic_energy_and_motion": "O 61%, Sr 32%"}, {"frequency_cm-1": 147, "symmetry": "Bu", "allowed_in": "infrared", "gruneisen_parameter": 2.5, "slope_cm-1_per_GPa": 4.7, "kinetic_energy_and_motion": "Sr 50%, O 29%, V 15%"}, {"frequency_cm-1": 147, "symmetry": "Ag", "allowed_in": "Raman", "gruneisen_parameter": 1.2, "slope_cm-1_per_GPa": 2.3, "kinetic_energy_and_motion": "O 49%, Sr 42%"}, {"frequency_cm-1": 149, "symmetry": "Au", "allowed_in": "infrared", "gruneisen_parameter": 1.4, "slope_cm-1_per_GPa": 2.6, "kinetic_energy_and_motion": "Sr 49%, O 40%"}, {"frequency_cm-1": 159, "symmetry": "Bg", "allowed_in": "Raman", "gruneisen_parameter": 2.4, "slope_cm-1_per_GPa": 4.9, "kinetic_energy_and_motion": "Sr 63%, O 29%"}, {"frequency_cm-1": 165, "symmetry": "Ag", "allowed_in": "Raman", "gruneisen_parameter": 0.7, "slope_cm-1_per_GPa": 1.4, "kinetic_energy_and_motion": "O 73%"}, {"frequency_cm-1": 170, "symmetry": "Au", "allowed_in": "infrared", "gruneisen_parameter": 1.54, "slope_cm-1_per_GPa": 3.3, "kinetic_energy_and_motion": "O 53%, Sr 23%, V 18%"}, {"frequency_cm-1": 176, "symmetry": "Ag", "allowed_in": "Raman", "gruneisen_parameter": 0.61, "slope_cm-1_per_GPa": 1.4, "kinetic_energy_and_motion": "O 83%"}, {"frequency_cm-1": 188, "symmetry": "Bu", "allowed_in": "infrared", "gruneisen_parameter": 2.11, "slope_cm-1_per_GPa": 5.0, "kinetic_energy_and_motion": "O 43%, V 34%, Sr 21%"}, {"frequency_cm-1": 200, "symmetry": "Bg", "allowed_in": "Raman", "gruneisen_parameter": 0.83, "slope_cm-1_per_GPa": 2.1, "kinetic_energy_and_motion": "O 48%, V 39%"}, {"frequency_cm-1": 200, "symmetry": "Au", "allowed_in": "infrared", "gruneisen_parameter": 1.22, "slope_cm-1_per_GPa": 3.1, "kinetic_energy_and_motion": "O 73%"}, {"frequency_cm-1": 206, "symmetry": "Bg", "allowed_in": "Raman", "gruneisen_parameter": 0.59, "slope_cm-1_per_GPa": 1.5, "kinetic_energy_and_motion": "O 66%, V 21%"}, {"frequency_cm-1": 208, "symmetry": "Bu", "allowed_in": "infrared", "gruneisen_parameter": 0.56, "slope_cm-1_per_GPa": 1.5, "kinetic_energy_and_motion": "O 70%"}, {"frequency_cm-1": 212, "symmetry": "Bg", "allowed_in": "Raman", "gruneisen_parameter": 1.08, "slope_cm-1_per_GPa": 2.9, "kinetic_energy_and_motion": "O 61%, V 28%"}, {"frequency_cm-1": 222, "symmetry": "Ag", "allowed_in": "Raman", "gruneisen_parameter": 1.36, "slope_cm-1_per_GPa": 3.8, "kinetic_energy_and_motion": "O 52%, V 35%"}, {"frequency_cm-1": 228, "symmetry": "Au", "allowed_in": "infrared", "gruneisen_parameter": 1.43, "slope_cm-1_per_GPa": 4.1, "kinetic_energy_and_motion": "O 58%, V 33%"}, {"frequency_cm-1": 234, "symmetry": "Bu", "allowed_in": "infrared", "gruneisen_parameter": 1.21, "slope_cm-1_per_GPa": 3.6, "kinetic_energy_and_motion": "O 87%"}, {"frequency_cm-1": 234, "symmetry": "Au", "allowed_in": "infrared", "gruneisen_parameter": 0.91, "slope_cm-1_per_GPa": 2.7, "kinetic_energy_and_motion": "O 76%"}, {"frequency_cm-1": 240, "symmetry": "Ag", "allowed_in": "Raman", "gruneisen_parameter": 0.44, "slope_cm-1_per_GPa": 1.3, "kinetic_energy_and_motion": "O 49%, V 47%"}, {"frequency_cm-1": 248, "symmetry": "Bg", "allowed_in": "Raman", "gruneisen_parameter": 0.45, "slope_cm-1_per_GPa": 1.4, "kinetic_energy_and_motion": "O 52%, V 45%"}, {"frequency_cm-1": 260, "symmetry": "Bu", "allowed_in": "infrared", "gruneisen_parameter": 0.59, "slope_cm-1_per_GPa": 1.9, "kinetic_energy_and_motion": "O 74%"}, {"frequency_cm-1": 264, "symmetry": "Ag", "allowed_in": "Raman", "gruneisen_parameter": 1.03, "slope_cm-1_per_GPa": 3.5, "kinetic_energy_and_motion": "O 72%, V 17%"}, {"frequency_cm-1": 268, "symmetry": "Au", "allowed_in": "infrared", "gruneisen_parameter": 0.51, "slope_cm-1_per_GPa": 1.7, "kinetic_energy_and_motion": "O 74%, V 22%"}, {"frequency_cm-1": 273, "symmetry": "Bg", "allowed_in": "Raman", "gruneisen_parameter": 0.98, "slope_cm-1_per_GPa": 3.4, "kinetic_energy_and_motion": "O 89%"}, {"frequency_cm-1": 277, "symmetry": "Bu", "allowed_in": "infrared", "gruneisen_parameter": 0.9, "slope_cm-1_per_GPa": 3.2, "kinetic_energy_and_motion": "O 78%"}, {"frequency_cm-1": 281, "symmetry": "Ag", "allowed_in": "Raman", "gruneisen_parameter": 0.69, "slope_cm-1_per_GPa": 2.5, "kinetic_energy_and_motion": "O 93%"}, {"frequency_cm-1": 283, "symmetry": "Bg", "allowed_in": "Raman", "gruneisen_parameter": 1.15, "slope_cm-1_per_GPa": 4.1, "kinetic_energy_and_motion": "O 87%"}, {"frequency_cm-1": 291, "symmetry": "Ag", "allowed_in": "Raman", "gruneisen_parameter": 1.14, "slope_cm-1_per_GPa": 4.2, "kinetic_energy_and_motion": "O 67%, V 20%"}, {"frequency_cm-1": 305, "symmetry": "Bu", "allowed_in": "infrared", "gruneisen_parameter": 0.51, "slope_cm-1_per_GPa": 2.0, "kinetic_energy_and_motion": "O 70%, P 15%"}, {"frequency_cm-1": 306, "symmetry": "Ag", "allowed_in": "Raman", "gruneisen_parameter": 0.49, "slope_cm-1_per_GPa": 1.9, "kinetic_energy_and_motion": "O 73%, V 20%"}, {"frequency_cm-1": 306, "symmetry": "Au", "allowed_in": "infrared", "gruneisen_parameter": 0.57, "slope_cm-1_per_GPa": 2.2, "kinetic_energy_and_motion": "O 74%"}, {"frequency_cm-1": 307, "symmetry": "Bg", "allowed_in": "Raman", "gruneisen_parameter": 0.82, "slope_cm-1_per_GPa": 3.2, "kinetic_energy_and_motion": "O 69%, P 20%"}, {"frequency_cm-1": 310, "symmetry": "Au", "allowed_in": "infrared", "gruneisen_parameter": 0.93, "slope_cm-1_per_GPa": 3.6, "kinetic_energy_and_motion": "O 96%"}, {"frequency_cm-1": 320, "symmetry": "Bu", "allowed_in": "infrared", "gruneisen_parameter": 0.86, "slope_cm-1_per_GPa": 3.5, "kinetic_energy_and_motion": "O 85%"}, {"frequency_cm-1": 334, "symmetry": "Bg", "allowed_in": "Raman", "gruneisen_parameter": 0.84, "slope_cm-1_per_GPa": 3.5, "kinetic_energy_and_motion": "O 70%, P 15%"}, {"frequency_cm-1": 341, "symmetry": "Bu", "allowed_in": "infrared", "gruneisen_parameter": 0.59, "slope_cm-1_per_GPa": 2.5, "kinetic_energy_and_motion": "O 92%"}, {"frequency_cm-1": 343, "symmetry": "Ag", "allowed_in": "Raman", "gruneisen_parameter": 0.52, "slope_cm-1_per_GPa": 2.2, "kinetic_energy_and_motion": "O 61%, V 32%"}, {"frequency_cm-1": 347, "symmetry": "Au", "allowed_in": "infrared", "gruneisen_parameter": 0.76, "slope_cm-1_per_GPa": 3.3, "kinetic_energy_and_motion": "O 81%"}, {"frequency_cm-1": 367, "symmetry": "Bg", "allowed_in": "Raman", "gruneisen_parameter": 0.19, "slope_cm-1_per_GPa": 0.9, "kinetic_energy_and_motion": "O 78%, V 16%"}, {"frequency_cm-1": 376, "symmetry": "Au", "allowed_in": "infrared", "gruneisen_parameter": 0.24, "slope_cm-1_per_GPa": 1.1, "kinetic_energy_and_motion": "O 62%, V 34%"}, {"frequency_cm-1": 377, "symmetry": "Ag", "allowed_in": "Raman", "gruneisen_parameter": 0.56, "slope_cm-1_per_GPa": 2.7, "kinetic_energy_and_motion": "O 93%"}, {"frequency_cm-1": 380, "symmetry": "Bg", "allowed_in": "Raman", "gruneisen_parameter": 0.72, "slope_cm-1_per_GPa": 3.5, "kinetic_energy_and_motion": "O 70%, V 24%"}, {"frequency_cm-1": 381, "symmetry": "Bu", "allowed_in": "infrared", "gruneisen_parameter": 0.32, "slope_cm-1_per_GPa": 1.5, "kinetic_energy_and_motion": "O 61%, V 37%"}, {"frequency_cm-1": 399, "symmetry": "Bg", "allowed_in": "Raman", "gruneisen_parameter": 0.61, "slope_cm-1_per_GPa": 3.0, "kinetic_energy_and_motion": "O 95%"}, {"frequency_cm-1": 414, "symmetry": "Bu", "allowed_in": "infrared", "gruneisen_parameter": 0.38, "slope_cm-1_per_GPa": 2.0, "kinetic_energy_and_motion": "O 85%"}, {"frequency_cm-1": 431, "symmetry": "Ag", "allowed_in": "Raman", "gruneisen_parameter": 0.62, "slope_cm-1_per_GPa": 3.4, "kinetic_energy_and_motion": "O 90%"}, {"frequency_cm-1": 433, "symmetry": "Au", "allowed_in": "infrared", "gruneisen_parameter": 0.63, "slope_cm-1_per_GPa": 3.5, "kinetic_energy_and_motion": "O 88%"}, {"frequency_cm-1": 451, "symmetry": "Ag", "allowed_in": "Raman", "gruneisen_parameter": 0.5, "slope_cm-1_per_GPa": 2.9, "kinetic_energy_and_motion": "O 96%"}, {"frequency_cm-1": 464, "symmetry": "Au", "allowed_in": "infrared", "gruneisen_parameter": 0.41, "slope_cm-1_per_GPa": 2.4, "kinetic_energy_and_motion": "O 82%, V 15%"}, {"frequency_cm-1": 466, "symmetry": "Bu", "allowed_in": "infrared", "gruneisen_parameter": 0.5, "slope_cm-1_per_GPa": 3.0, "kinetic_energy_and_motion": "O 84%"}, {"frequency_cm-1": 469, "symmetry": "Bg", "allowed_in": "Raman", "gruneisen_parameter": 0.58, "slope_cm-1_per_GPa": 3.4, "kinetic_energy_and_motion": "O 92%"}, {"frequency_cm-1": 492, "symmetry": "Ag", "allowed_in": "Raman", "gruneisen_parameter": 0.35, "slope_cm-1_per_GPa": 2.1, "kinetic_energy_and_motion": "O 79%, P 17%"}, {"frequency_cm-1": 493, "symmetry": "Bg", "allowed_in": "Raman", "gruneisen_parameter": 0.29, "slope_cm-1_per_GPa": 1.8, "kinetic_energy_and_motion": "O 85%"}, {"frequency_cm-1": 509, "symmetry": "Bu", "allowed_in": "infrared", "gruneisen_parameter": 0.55, "slope_cm-1_per_GPa": 3.5, "kinetic_energy_and_motion": "O 81%"}, {"frequency_cm-1": 512, "symmetry": "Au", "allowed_in": "infrared", "gruneisen_parameter": 0.42, "slope_cm-1_per_GPa": 2.8, "kinetic_energy_and_motion": "O 81%"}, {"frequency_cm-1": 540, "symmetry": "Bu", "allowed_in": "infrared", "gruneisen_parameter": 0.12, "slope_cm-1_per_GPa": 0.8, "kinetic_energy_and_motion": "O 69%, P 28%"}, {"frequency_cm-1": 542, "symmetry": "Bg", "allowed_in": "Raman", "gruneisen_parameter": 0.13, "slope_cm-1_per_GPa": 0.9, "kinetic_energy_and_motion": "O 75%, P 24%"}, {"frequency_cm-1": 546, "symmetry": "Au", "allowed_in": "infrared", "gruneisen_parameter": 0.11, "slope_cm-1_per_GPa": 0.7, "kinetic_energy_and_motion": "O 69%, P 23%"}, {"frequency_cm-1": 547, "symmetry": "Ag", "allowed_in": "Raman", "gruneisen_parameter": 0.21, "slope_cm-1_per_GPa": 1.4, "kinetic_energy_and_motion": "O 75%, P 23%"}, {"frequency_cm-1": 571, "symmetry": "Ag", "allowed_in": "Raman", "gruneisen_parameter": 0.26, "slope_cm-1_per_GPa": 1.9, "kinetic_energy_and_motion": "O 86%"}, {"frequency_cm-1": 572, "symmetry": "Bu", "allowed_in": "infrared", "gruneisen_parameter": 0.26, "slope_cm-1_per_GPa": 1.9, "kinetic_energy_and_motion": "O 86%"}, {"frequency_cm-1": 574, "symmetry": "Au", "allowed_in": "infrared", "gruneisen_parameter": 0.34, "slope_cm-1_per_GPa": 2.4, "kinetic_energy_and_motion": "O 87%"}, {"frequency_cm-1": 585, "symmetry": "Bg", "allowed_in": "Raman", "gruneisen_parameter": 0.3, "slope_cm-1_per_GPa": 2.2, "kinetic_energy_and_motion": "O 88%"}, {"frequency_cm-1": 632, "symmetry": "Au", "allowed_in": "infrared", "gruneisen_parameter": 0.33, "slope_cm-1_per_GPa": 2.7, "kinetic_energy_and_motion": "O 70%, P 28%"}, {"frequency_cm-1": 633, "symmetry": "Bu", "allowed_in": "infrared", "gruneisen_parameter": 0.34, "slope_cm-1_per_GPa": 2.7, "kinetic_energy_and_motion": "O 75%, P 23%"}, {"frequency_cm-1": 652, "symmetry": "Ag", "allowed_in": "Raman", "gruneisen_parameter": 0.41, "slope_cm-1_per_GPa": 3.4, "kinetic_energy_and_motion": "O 73%, P 21%"}, {"frequency_cm-1": 661, "symmetry": "Bg", "allowed_in": "Raman", "gruneisen_parameter": 0.45, "slope_cm-1_per_GPa": 3.7, "kinetic_energy_and_motion": "O 77%, P 16%"}, {"frequency_cm-1": 825, "symmetry": "Au", "allowed_in": "infrared", "gruneisen_parameter": 0.44, "slope_cm-1_per_GPa": 4.6, "kinetic_energy_and_motion": "O 75%, V 17%"}, {"frequency_cm-1": 841, "symmetry": "Bu", "allowed_in": "infrared", "gruneisen_parameter": 0.43, "slope_cm-1_per_GPa": 4.5, "kinetic_energy_and_motion": "O 76%, V 17%"}, {"frequency_cm-1": 842, "symmetry": "Bg", "allowed_in": "Raman", "gruneisen_parameter": 0.42, "slope_cm-1_per_GPa": 4.5, "kinetic_energy_and_motion": "O 82%, V 18%"}, {"frequency_cm-1": 845, "symmetry": "Ag", "allowed_in": "Raman", "gruneisen_parameter": 0.42, "slope_cm-1_per_GPa": 4.5, "kinetic_energy_and_motion": "O 80%, V 20%"}, {"frequency_cm-1": 909, "symmetry": "Ag", "allowed_in": "Raman", "gruneisen_parameter": 0.45, "slope_cm-1_per_GPa": 5.2, "kinetic_energy_and_motion": "O 60%, P 38%; stretches P–O"}, {"frequency_cm-1": 913, "symmetry": "Bg", "allowed_in": "Raman", "gruneisen_parameter": 0.43, "slope_cm-1_per_GPa": 4.9, "kinetic_energy_and_motion": "O 60%, P 39%; stretches P–O"}, {"frequency_cm-1": 917, "symmetry": "Bu", "allowed_in": "infrared", "gruneisen_parameter": 0.41, "slope_cm-1_per_GPa": 4.8, "kinetic_energy_and_motion": "O 78%, P 20%; stretches P–O"}, {"frequency_cm-1": 918, "symmetry": "Au", "allowed_in": "infrared", "gruneisen_parameter": 0.31, "slope_cm-1_per_GPa": 3.6, "kinetic_energy_and_motion": "O 82%; stretches P–O"}, {"frequency_cm-1": 925, "symmetry": "Ag", "allowed_in": "Raman", "gruneisen_parameter": 0.32, "slope_cm-1_per_GPa": 3.7, "kinetic_energy_and_motion": "O 79%; stretches P–O"}, {"frequency_cm-1": 941, "symmetry": "Bu", "allowed_in": "infrared", "gruneisen_parameter": 0.31, "slope_cm-1_per_GPa": 3.7, "kinetic_energy_and_motion": "O 77%, P 20%; stretches P–O"}, {"frequency_cm-1": 942, "symmetry": "Bg", "allowed_in": "Raman", "gruneisen_parameter": 0.41, "slope_cm-1_per_GPa": 4.8, "kinetic_energy_and_motion": "O 95%; stretches P–O"}, {"frequency_cm-1": 951, "symmetry": "Au", "allowed_in": "infrared", "gruneisen_parameter": 0.4, "slope_cm-1_per_GPa": 4.8, "kinetic_energy_and_motion": "O 79%; stretches P–O"}, {"frequency_cm-1": 959, "symmetry": "Bu", "allowed_in": "infrared", "gruneisen_parameter": 0.31, "slope_cm-1_per_GPa": 3.7, "kinetic_energy_and_motion": "O 79%, V 18%"}, {"frequency_cm-1": 961, "symmetry": "Au", "allowed_in": "infrared", "gruneisen_parameter": 0.29, "slope_cm-1_per_GPa": 3.5, "kinetic_energy_and_motion": "O 67%, P 24%; stretches P–O"}, {"frequency_cm-1": 963, "symmetry": "Ag", "allowed_in": "Raman", "gruneisen_parameter": 0.32, "slope_cm-1_per_GPa": 3.9, "kinetic_energy_and_motion": "O 78%, P 21%; stretches P–O"}, {"frequency_cm-1": 971, "symmetry": "Bg", "allowed_in": "Raman", "gruneisen_parameter": 0.28, "slope_cm-1_per_GPa": 3.4, "kinetic_energy_and_motion": "O 69%, V 25%"}, {"frequency_cm-1": 987, "symmetry": "Ag", "allowed_in": "Raman", "gruneisen_parameter": 0.28, "slope_cm-1_per_GPa": 3.5, "kinetic_energy_and_motion": "O 71%, V 19%"}, {"frequency_cm-1": 1011, "symmetry": "Au", "allowed_in": "infrared", "gruneisen_parameter": 0.34, "slope_cm-1_per_GPa": 4.4, "kinetic_energy_and_motion": "O 69%, P 27%; stretches P–O"}, {"frequency_cm-1": 1044, "symmetry": "Bu", "allowed_in": "infrared", "gruneisen_parameter": 0.33, "slope_cm-1_per_GPa": 4.3, "kinetic_energy_and_motion": "O 63%, P 32%; stretches P–O"}, {"frequency_cm-1": 1056, "symmetry": "Bg", "allowed_in": "Raman", "gruneisen_parameter": 0.26, "slope_cm-1_per_GPa": 3.5, "kinetic_energy_and_motion": "O 61%, P 36%; stretches P–O"}, {"frequency_cm-1": 1115, "symmetry": "Bu", "allowed_in": "infrared", "gruneisen_parameter": 0.48, "slope_cm-1_per_GPa": 6.8, "kinetic_energy_and_motion": "O 60%, P 39%; stretches P–O"}, {"frequency_cm-1": 1115, "symmetry": "Au", "allowed_in": "infrared", "gruneisen_parameter": 0.49, "slope_cm-1_per_GPa": 7.0, "kinetic_energy_and_motion": "O 61%, P 39%; stretches P–O"}, {"frequency_cm-1": 1141, "symmetry": "Ag", "allowed_in": "Raman", "gruneisen_parameter": 0.48, "slope_cm-1_per_GPa": 6.9, "kinetic_energy_and_motion": "O 61%, P 39%; stretches P–O"}, {"frequency_cm-1": 1143, "symmetry": "Bg", "allowed_in": "Raman", "gruneisen_parameter": 0.49, "slope_cm-1_per_GPa": 7.1, "kinetic_energy_and_motion": "O 61%, P 39%; stretches P–O"}], "bulk_modulus_GPa": 79, "percent_change_of_axes_for_1_percent_of_volume": {"a": 0.67, "b": 0.17, "c": 0.16}}, "ground_state": {"method": "r²SCAN", "program": "dft", "energy_above_hull_meV_per_atom": 0, "magnetic_order": "none"}, "notes_on_the_results": {"notes": ["A separate calculation of its harmonic spectrum, by frozen waves, found no imaginary mode at its own wavevectors."]}, "run_times": {"this_property": ["r²SCAN relaxation in a fixed cell, 7 runs (36 atoms, 90 k-points): from 33 s (2 steps) to 81 s (7 steps) on 16 vCPUs (AMD EPYC), summing to 6.8 min.", "r²SCAN DFPT Γ-point phonons with their ground state, 3 runs (36 atoms, 45 k-points): 80 s to 4.3 min each on 16 vCPUs, summing to 8.0 min.", "Together these used 4.0 vCPU-hours."]}}